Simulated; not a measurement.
{"formula": "Cs4Ag3F10", "space_group": "I4/mmm", "property": "Bader charges", "method": {"name": "r²SCAN, with Bader's analysis of the density", "program": "our DFT code", "known_error": "In our tests on over 100 crystals, our DFT code's and VASP's mean charges of an element differed by 0.01 e in the median, and by about 0.3 e at most, in perchlorates, where our DFT code's match a calculation with all the electrons."}, "notes": ["Sites are numbered by element in the order of the structure's list, and are given only where an element's atoms differ by 0.05 e or more.", "A Bader charge is not an oxidation state: in a salt it's usually smaller, and in an alloy it also counts how the atoms share the space.", "Our own script averages the atoms' charges, and gives any maximum of the density on a bond between two like atoms of a non-metal or metalloid to those atoms.", "Electrons between the atoms, as in an electride, count as an atom's unless the density has a maximum there.", "The remaining notes are on the crystal's structure and ground state.", "Without a U, r²SCAN can turn an insulating oxide or halide with moments into a metal.", "r²SCAN can give a metal moments that are too large, or that the real one lacks, and can choose the wrong order."], "caution": "The crystal's structure or ground state is in some doubt; see the notes after the results.", "structure": {"cell": {"a": 4.452, "c": 32.085}, "sites": [["Cs", "4e", 0, 0, 0.298], ["Cs", "4e", 0, 0, 0.4322], ["Ag", "2a", 0, 0, 0], ["Ag", "4e", 0, 0, 0.1366], ["F", "4c", 0, 0.5, 0], ["F", "4e", 0, 0, 0.0694], ["F", "4e", 0, 0, 0.2041], ["F", "8g", 0, 0.5, 0.1367]], "relaxed_in": "r²SCAN", "starting_structure": "a calculated one from the Alexandria database"}, "values": {"mean_charges_e": {"Cs": 0.92, "Ag": 1.2, "F": -0.73}, "charges_of_unlike_sites_e": {"F1": -0.72, "F2": -0.7, "F3": -0.77, "F4": -0.72}, "mean_basin_volumes_Å3": {"Cs": 32.6, "Ag": 14.4, "F": 14.3}}, "ground_state": {"method": "r²SCAN", "program": "our DFT code", "energy_above_hull_meV_per_atom": 12, "magnetic_order": "ferromagnetic", "kind_of_order_is_decided_in_this_method": false}, "notes_on_the_results": {"notes": ["The remaining notes are on the crystal's structure and ground state.", "Learned potentials relaxed some other structures of this formula and put them higher, and DFT didn't calculate them, so one may still be lower.", "The magnetic order is undecided, since the lowest states are too close to rank with confidence."]}, "run_times": {"this_property": ["Our DFT code, r²SCAN single point with Bader charges (17 atoms, 288 k-points, spin-polarised): 36 s on 16 vCPUs (AMD EPYC)."]}}